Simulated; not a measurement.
{"formula": "Hg3AsS4Br", "space_group": "P6_3mc", "property": "an insulator's gap by self-consistent GW, with excitons in the screening", "method": {"name": "QSGW with the vertex, starting from the crystal as relaxed in r²SCAN", "program": "VASP 6.6.1; our DFT code", "as_run": ["QSGW with the vertex, by VASP on top of our DFT code's G₀W₀, on the structure that r²SCAN relaxed in our DFT code, without spin–orbit coupling or phonons. Starting from HSE06, the levels and orbitals are iterated in both G and the screening, first plainly and then with the attraction between electrons and holes in the screening."], "by_quantity": ["band gap, least direct gap: QSGW with the vertex"], "in_general": "Quasiparticle self-consistent GW, with a vertex that adds the attraction between electrons and holes to its screening, and so removes most of plain QSGW's excess. A like method missed measured gaps by 0.3 eV on average over 101 crystals (Großmann and colleagues, 2025). Spin–orbit coupling and phonons, which both narrow gaps, are left out. Our DFT code calculates the first step and VASP the further cycles. Our own scripts extrapolate the first step in plane waves and k-points, add the cycles' change, corrected for their coarse mesh, and interpolate onto denser bands.", "caveats": ["The vertex's step is from 4 k-points, with 72 filled bands and 34 empty ones. The numerical error is about ±0.24 eV, its largest part from the vertex's bands and cycles."]}, "notes": ["QSGW with the vertex, by VASP on top of our DFT code's G₀W₀, on the structure that r²SCAN relaxed in our DFT code, without spin–orbit coupling or phonons. Starting from HSE06, the levels and orbitals are iterated in both G and the screening, first plainly and then with the attraction between electrons and holes in the screening.", "The attraction between electrons and holes makes the electrons screen more strongly, and that is what narrows the gap."], "values": {"band_gap_by_QSGW_with_the_vertex_in_eV": 2.83, "least_direct_gap_by_QSGW_with_the_vertex_in_eV": 3.11}, "structure": {"cell": {"a": 7.505, "c": 9.626}, "sites": [["Hg", "6c", 0.496, 0.504, 0], ["As", "2a", 0, 0, 0.0128], ["S", "2b", "1/3", "2/3", 0.1328], ["S", "6c", 0.1492, 0.8508, 0.3874], ["Br", "2b", "1/3", "2/3", 0.7174]], "relaxed_in": "r²SCAN", "starting_structure": "a measured one from the Crystallography Open Database"}, "notes_on_the_results": {"notes": ["Band gap by QSGW with the vertex: 2.83 eV, indirect, from M to Γ. The least direct gap is 3.11 eV, at Γ.", "Between the two edge states HSE06 gives a gap of 2.38 eV, one step of GW from it gives 2.89, QSGW gives 3.03 and QSGW with the vertex gives 2.83.", "Spin–orbit coupling changes r²SCAN's gap by under 0.02 eV, which isn't included."], "on_the_method": {"uncertainty_of_the_calculation": {"band gap": "0.24 eV"}}}, "run_times": {"this_calculation": ["Our DFT code, G₀W₀@HSE06 quasiparticle energies with their ground state, 2 runs (18 atoms, 1,172 bands, 100 eV screening cutoff): 70 s (2×2×2 k-mesh) and 3.5 min (18 k-points) on 16 vCPUs (Intel Xeon).", "Our DFT code, G₀W₀@r²SCAN quasiparticle energies with their ground state, 2 runs (18 atoms, 1 k-point): 18 s (1,172 bands, 100 eV screening cutoff) and 27 s (1,263 bands, 105 eV screening cutoff) on 4 vCPUs (AMD EPYC).", "Our DFT code, G₀W₀@r²SCAN quasiparticle energies with their ground state (18 atoms, 1 k-point, 2,376 bands, 165 eV screening cutoff): 13 s on 16 vCPUs (AMD EPYC).", "Our DFT code, G₀W₀@r²SCAN quasiparticle energies with their ground state (18 atoms, 1 k-point, 4,586 bands, 260 eV screening cutoff): 50 s on 60 vCPUs (AMD EPYC).", "Our DFT code, r²SCAN single point with band energies, 2 runs (18 atoms, 3×3×3 k-mesh, bands at 4 k-points): 15 to 30 s each on 4 vCPUs (AMD EPYC).", "Our DFT code, r²SCAN+SOC single point with band energies (18 atoms, 3×3×3 k-mesh, with a search for the band edges over many further k-points): 83 s on 16 vCPUs (Intel Xeon)."]}}